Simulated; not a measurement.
{"formula": "Ba2HfOS3", "space_group": "Immm", "property": "electronic permittivity and Born charges", "method": {"name": "HSE06 perturbation theory, with the ions held, on the structure from r²SCAN", "program": "dft", "known_error": "In our tests of HSE06 on 19 crystals without moments, the electronic permittivity was typically 2% from the measured one, and at worst 35% too low."}, "notes": ["The indices and the reflectance, at normal incidence, hold well below the gap and above the vibrations, and the polarisability is by Clausius and Mossotti's relation. A single permittivity is a mean over directions, and the single index and the reflectance follow from the mean electronic permittivity. The principal indices are listed lowest first, and the birefringence is their spread.", "Tensors have x along a and y in the plane of a and b, and a Born tensor is that of the atom at its site's listed position, with a row for each direction of the field. An element's sites are numbered in the structure's order.", "The structure's stability wasn't tested in HSE06.", "The values leave out spin–orbit coupling.", "The remaining notes are on the crystal's structure and ground state.", "The gap in r²SCAN is typically 20 to 30% too narrow, by our tests."], "values": {"electronic_permittivity": 5.15, "refractive_index": 2.27, "principal_refractive_indices": [2.187, 2.28, 2.339], "birefringence": 0.152, "reflectance_below_the_gap": 0.151, "electronic_polarisability_Å3_per_formula_unit": 23.5, "electronic_permittivity_tensor": [[4.78, 0, 0], [0, 5.47, 0], [0, 0, 5.2]], "born_charges_e": [{"site": "Ba", "mean": 2.67, "tensor": [[2.53, 0, 0], [0, 2.74, 0], [0, 0, 2.74]]}, {"site": "Hf", "mean": 5.83, "tensor": [[6.48, 0, 0], [0, 6.12, 0], [0, 0, 4.89]]}, {"site": "O", "mean": -3.28, "tensor": [[-6.22, 0, 0], [0, -1.98, 0], [0, 0, -1.66]]}, {"site": "S1", "mean": -2.64, "tensor": [[-1.59, 0, 0], [0, -4.4, 0], [0, 0, -1.93]]}, {"site": "S2", "mean": -2.63, "tensor": [[-1.87, 0, 0], [0, -2.61, 0], [0, 0, -3.4]]}]}, "structure": {"cell": {"a": 4.142, "b": 5.037, "c": 16.272}, "sites": [["Ba", "4i", 0, 0, 0.3543], ["Hf", "2a", 0, 0, 0], ["O", "2b", 0, 0.5, 0.5], ["S", "2d", 0.5, 0, 0.5], ["S", "4i", 0, 0, 0.16]], "relaxed_in": "r²SCAN", "starting_structure": "a calculated one from the Alexandria database"}, "ground_state": {"method": "r²SCAN", "program": "dft", "energy_above_hull_meV_per_atom": 53, "magnetic_order": "none"}, "run_times": {"this_property": ["HSE06 single point (7 atoms, 36 k-points): 15 s on 16 vCPUs (Intel Xeon).", "HSE06 DFPT permittivity and Born charges with their ground state (7 atoms, 36 k-points, further k-points of its own for the field's response): 67 s on 16 vCPUs (Intel Xeon).", "Together these used 22 vCPU-minutes."]}}